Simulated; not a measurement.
{"formula": "TiW3(PO4)6", "space_group": "P1", "property": "effective masses", "method": {"name": "r²SCAN+U without spin–orbit coupling or phonons, as the bare bands' conductivity masses, averaged over each edge's carriers at 300 K", "program": "The DFT code and BoltzTraP2 26.3.1"}, "notes": ["A carrier's mass is the harmonic mean over directions.", "The distance to the next band is the least at one k-point, among the states within 0.1 eV of the edge.", "Spin–orbit coupling on its heavy atoms can change the masses markedly.", "The moments are held in their order, which a real crystal may have lost at 300 K. Another order, even of nearly the same energy, can halve or double a heavy mass.", "Values are capped at 50 mₑ. A heavier mass is only rough, and the interpolation's noise can make it far too light.", "These masses can depend strongly on the U, and with the same U two codes differed by a quarter in one of our tests. Real carriers in such a crystal may hop as small polarons, which are left out.", "The remaining notes are on the crystal's structure and ground state.", "The gap in r²SCAN+U may be too narrow, but a U on Mo or W can also open a gap in a crystal that is really a metal.", "The magnetic orders were compared without spin–orbit coupling, which is strong on W, and can change which is lowest.", "r²SCAN+U can choose the wrong magnetic order, or give one to a crystal that really has none.", "With a U, an order of the d orbitals can distort a crystal far more than it really does."], "caution": "Some of these results are doubtful; see the notes after them.", "structure": {"cell": {"a": 8.54, "b": 8.574, "c": 8.857, "alpha": 118.51, "beta": 90.44, "gamma": 119.69}, "sites": [["Ti", "1a", 0, 0, 0], ["W", "1a", 0.2128, 0.4219, 0.6447], ["W", "1a", 0.5074, 0.0092, 0.5087], ["W", "1a", 0.7188, 0.4277, 0.151], ["P", "1a", 0.1104, 0.4896, 0.3178], ["P", "1a", 0.3202, 0.2093, 0.8232], ["P", "1a", 0.3946, 0.2199, 0.3257], ["P", "1a", 0.6117, 0.933, 0.832], ["P", "1a", 0.8344, 0.9327, 0.328], ["P", "1a", 0.89, 0.5033, 0.8224], ["O", "1a", 0.0148, 0.1061, 0.4963], ["O", "1a", 0.0511, 0.4642, 0.7788], ["O", "1a", 0.0571, 0.2874, 0.1406], ["O", "1a", 0.102, 0.4579, 0.4744], ["O", "1a", 0.1364, 0.0815, 0.8496], ["O", "1a", 0.2381, 0.1082, 0.1578], ["O", "1a", 0.2975, 0.6806, 0.3525], ["O", "1a", 0.3309, 0.3863, 0.8093], ["O", "1a", 0.3398, 0.0552, 0.6567], ["O", "1a", 0.3646, 0.3676, 0.4957], ["O", "1a", 0.3937, 0.054, 0.3478], ["O", "1a", 0.417, 0.7343, 0.7857], ["O", "1a", 0.4916, 0.3317, 0.9926], ["O", "1a", 0.5854, 0.3718, 0.3185], ["O", "1a", 0.6169, 0.9782, 0.6843], ["O", "1a", 0.644, 0.1241, 0.0131], ["O", "1a", 0.675, 0.9641, 0.3637], ["O", "1a", 0.7129, 0.336, 0.6593], ["O", "1a", 0.7647, 0.8946, 0.8492], ["O", "1a", 0.7731, 0.717, 0.2995], ["O", "1a", 0.8615, 0.4917, 0.9874], ["O", "1a", 0.8728, 0.934, 0.1619], ["O", "1a", 0.9472, 0.5214, 0.297], ["O", "1a", 0.9643, 0.7245, 0.8633]], "relaxed_in": "r²SCAN+U (U = 1.4 eV on Ti and 3 eV on W)", "starting_structure": "a calculated one from the Materials Project"}, "values": {"electron_mass_mₑ": 7.1, "electron_masses_by_direction_mₑ": {"along a": 3.0, "at 15° from the normal to the ab plane": 14, "at 23° from [01−1]": "over 50"}, "electron_density_of_states_mass_mₑ": 4.6, "effective_density_of_conduction_states_at_300_K_per_cm3": 2.5e+20, "distance_to_the_next_conduction_band_of_its_spin_eV": 0.05, "hole_mass_mₑ": "over 50", "hole_masses_by_direction_mₑ": {"at 8° from [011]": "over 50", "at 17° from the normal to the bc plane": "over 50", "at 15° from [01−1]": "over 50"}, "hole_density_of_states_mass_mₑ": 17, "effective_density_of_valence_states_at_300_K_per_cm3": 1.7e+21, "distance_to_the_next_valence_band_of_its_spin_eV": 0.03}, "ground_state": {"method": "r²SCAN+U", "program": "dft", "energy_above_hull_meV_per_atom": 5, "magnetic_order": "antiferromagnetic"}, "notes_on_the_results": {"notes": ["Electrons: 2.96 mₑ along a, 13.6 at 15° from the normal to the ab plane and 71 at 23° from [01−1], with a harmonic mean of 7.05. Their density-of-states mass, with all bands and valleys, is 4.64 mₑ. At the edge's own wavevector, the next band of its spin lies 0.18 eV higher. Among the states within 0.1 eV of the edge, that vertical distance falls to about 0.05 eV.", "Holes: 110 mₑ at 8° from [011], 190 at 17° from the normal to the bc plane and 680 at 15° from [01−1], with a harmonic mean of 190. Their density-of-states mass, with all bands and valleys, is 16.9 mₑ. At the edge's own wavevector, the next band of its spin lies 0.04 eV lower. Among the states within 0.1 eV of the edge, that vertical distance falls to about 0.03 eV.", "The magnetic cell is twice as large as the crystal's primitive cell. That folds the bands, so the next band can be the same one, brought from another wavevector.", "The remaining notes are on the crystal's structure and ground state.", "The crystal's relaxation began in space group R3 with 34 atoms in the primitive cell, and didn't keep that symmetry."], "on_the_method": {"known_error": "We have no test on magnets or on bands as narrow as its electrons' and holes', whose masses depend strongly on the functional and the U, and whose real carriers often hop as small polarons."}}, "run_times": {"this_property": ["r²SCAN+U single point with band energies, 7 runs (68 atoms, 60 k-points, spin-polarised): from 3.1 min (bands at 1 k-point) to 15 min (bands at 160 k-points) on 16 vCPUs (AMD EPYC), summing to 66 min.", "BoltzTraP2, band interpolation and Boltzmann transport (68 atoms, 18 bands, 206 irreducible k-points): 5 s on 4 vCPUs (Intel Xeon).", "Together these used 18 vCPU-hours."]}}